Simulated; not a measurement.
{"formula": "CaCd(OH)2Cl2", "space_group": "P3m1", "property": "relaxed structure and formation energy", "method": {"name": "r²SCAN+rVV10", "program": "dft", "known_error": "On layered crystals in our tests, it missed measured formation enthalpies by 0.08 eV per atom and volumes by 1.9% on average. Its competing phases and elements may have used any of our builds. Put on one zero, their energies agreed within 0.13 meV per atom in nine of ten, but about one magnetic run in fifty ended in another state."}, "notes": ["A learned potential took the relaxation's first steps, and DFT finished it. No distortion of lower symmetry was looked for, except any that an order of spins or orbitals brings, so the crystal may be unstable against one.", "The hull is built from a list of measured and predicted phases of these elements, in the same method. Most of those were relaxed by a learned potential and then loosely by DFT, which in a few left the potential's cell as it was.", "The formation energy leaves out zero-point energy, which matters with so much hydrogen.", "A label such as O1 counts that element's sites, in the structure's order.", "Our list of phases has no other structure of this formula, so none was compared.", "The gap in r²SCAN+rVV10 is typically 20 to 30% too narrow, by our tests."], "values": {"formation_energy_eV_per_atom": -1.86, "energy_above_hull_meV_per_atom": 5, "cohesive_energy_eV_per_atom": 3.93, "band_gap_eV": 3.95, "gap_is_direct": false, "least_direct_gap_eV": 4.0, "density_g_per_cm3": 3.54, "volume_Å3_per_atom": 15.1, "magnetic_order": "none", "dimensions_of_bonding": 2, "is_polar": true, "nearest_neighbours_Å": {"O–H": 0.97, "Cd–O": 2.28, "Ca–O": 2.29, "H–Cl": 2.63}, "neighbours": {"Ca": "3 O at 2.29 Å and 3 Cl at 2.82 Å [CaO₃Cl₃ octahedron, angles 81 to 110°; 1 more Cl at 3.19 Å]", "Cd": "3 O at 2.28 Å and 4 Cl (3 at 2.76 and 1 at 3.17 Å)", "O1": "1 H at 0.97 Å and 3 Ca at 2.29 Å", "O2": "1 H at 0.97 Å and 3 Cd at 2.28 Å", "H1 and H2": "1 O at 0.97 Å, facing 3 Cl at 2.63 to 2.65 Å (O–H···Cl 125°)", "Cl1": "3 H at 2.63 Å (bonded to other atoms) and 3 Cd at 2.76 Å", "Cl2": "3 H at 2.65 Å (bonded to other atoms), 3 Ca at 2.82 Å and 1 Cd at 3.17 Å"}, "shortest_distances_of_other_pairs_Å": {"Ca–Ca": 3.76, "Cd–Cd": 3.76}, "lowest_mixture_of_other_formulas": [{"formula": "Ca(OH)Cl", "space_group": "P6_3mc", "share_of_atoms": 0.5, "formation_energy_eV_per_atom": -2.401, "structure_is_from": "the Materials Project"}, {"formula": "Cd(OH)Cl", "space_group": "P6_3mc", "share_of_atoms": 0.5, "formation_energy_eV_per_atom": -1.329, "structure_is_from": "the Materials Project"}], "energy_above_that_mixture_meV_per_atom": 5}, "structure": {"cell": {"a": 3.761, "c": 9.864}, "sites": [["Ca", "1a", 0, 0, 0], ["Cd", "1b", "1/3", "2/3", 0.496], ["O", "1c", "2/3", "1/3", 0.0742], ["O", "1c", "2/3", "1/3", 0.5658], ["H", "1c", "2/3", "1/3", 0.1723], ["H", "1c", "2/3", "1/3", 0.6641], ["Cl", "1a", 0, 0, 0.3235], ["Cl", "1b", "1/3", "2/3", 0.8177]], "relaxed_in": "r²SCAN+rVV10", "before_relaxation": {"source": "a calculated one from the Open Quantum Materials Database", "space_group": "P3m1", "cell": {"a": 3.743, "c": 10.168}, "sites": [["Ca", "1a", 0, 0, 0], ["Cd", "1b", "1/3", "2/3", 0.4978], ["O", "1c", "2/3", "1/3", 0.078], ["O", "1c", "2/3", "1/3", 0.5735], ["H", "1c", "2/3", "1/3", 0.1741], ["H", "1c", "2/3", "1/3", 0.67], ["Cl", "1a", 0, 0, 0.3308], ["Cl", "1b", "1/3", "2/3", 0.8255]]}}, "notes_on_the_results": {"notes": ["Through its 3 O and 3 Cl, Ca shares edges with 6 Ca, and corners with 3 Cd. Through its 3 O and 4 Cl, Cd shares edges with 6 Cd, and corners with 3 Ca.", "The strongest bonds, judged by their lengths, form layers, and the shortest contact between those is H–Cl at 2.63 Å. Between atoms other than H it is Ca–Cl at 3.19 Å. The longer bonds between the layers would make it count as three-dimensional if all were about 0.1 Å shorter, so calling it layered says little about how firmly the layers hold.", "The formation energy is relative to fcc Ca, hcp Cd, O₂ molecules, H₂ molecules and Cl₂ molecules.", "No moments survive from a start with parallel spins.", "The band gap is indirect, from A to Γ. The least direct gap lies at Γ."]}, "run_times": {"relaxation_and_ground_state": ["The learned potential PET-MAD, first guess at the structure, which DFT may not use (8 atoms): 15 s on 4 vCPUs (AMD EPYC).", "r²SCAN+rVV10 single point (8 atoms, 72 k-points, spin-polarised): 13 s on 4 vCPUs (Intel Xeon).", "r²SCAN+rVV10 relaxation (8 atoms, 72 k-points, 8 steps): 17 s on 4 vCPUs (Intel Xeon).", "r²SCAN+rVV10 relaxation (8 atoms, 400 k-points, 2 steps): 7 s on 16 vCPUs (Intel Xeon).", "r²SCAN+rVV10 single point with band energies, 2 runs (8 atoms, 72 k-points): 10 s (bands at 23 k-points) and 17 s (bands at 99 k-points) on 4 vCPUs (Intel Xeon).", "Together these used 6.7 vCPU-minutes."]}}